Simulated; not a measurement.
{"material": "Cu₂Sb on diamond(110)", "family": "contacts to diamond", "design": {"semiconductor": "diamond", "face": "(110)", "contact": "Cu2Sb", "termination": null}, "name": "Cu₂Sb on diamond(110)", "semiconductor": "diamond", "semiconductor_face": "(110)", "contact": "Cu2Sb", "contact_structure": "relaxed from COD 9008317", "contact_space_group": "P4/nmm", "spin": "none, so any magnetic order is left out", "terminating_element": null, "segregated_element": null, "method": "Periodic cells of alternating semiconductor and contact, each with two interfaces and its own orientation of the contact, which takes the strain. The learned potential PET-MAD chose each cell's endings and arrangement. Our DFT code then relaxed all but the semiconductor's middle in r²SCAN (PAW, 480 eV). A barrier joins r²SCAN's Fermi level to the bulk's HSE06 band edges through the electrostatic potential in that middle, with spin–orbit coupling in the valence edge. It and the interface energy are means of the cell's two interfaces. The interface energy is against the bulk semiconductor and the strained contact, whose strain energy is the learned potential's, at the chemical potentials given, which are in the middle of any range that is left free, and against the pure element for any added atoms. That with no reservoir has each cell at the potentials that favour it least, of those that the two crystals allow. A relaxation has settled once its forces are under 0.12 eV/Å and the next step promises under 0.03 eV, or once they are under 0.35 eV/Å and two steps have gained under 0.03 eV.", "check_against_measurements": {"summary": "This method failed its comparison with measurements on such contacts. Against published hole barriers of 38 contacts on bare or terminated diamond, it was 0.62 eV off (root mean square), and 0.31 eV too high on average. The difference between two contacts or terminations was 0.66 eV off, which ties with the 0.67 eV of predicting none. Compounds and interface energies are unchecked. That comparison came before terminated faces were made to keep their order, and a rerun of most of those cases was no better. The calculated gap is 5.30 eV, against a measured 5.47 (as quoted by Baumann and Nemanich, Journal of Applied Physics 83, 2072, 1998). So these values are this method's, and aren't known to be a real contact's.", "properties": {}}, "notes": ["with one cell, the barrier is that of the arrangement found, and another search could give a different one", "every interface is clean and at 0 K; the search lets the outer 3 to 4 Å of each crystal mix, which for a reactive metal can take up most or all of the contact, as that may be only 11 Å thick", "the search is short and can miss the lowest arrangement, and the barriers have no image lowering or band bending", "the k-mesh is shifted to leave out the zone's centre, so states at a band's very edge aren't sampled; a negative barrier means that the Fermi level lies in the band, and its size is rough", "VASP supplied the band edges' small steps from the k-mesh to the true extrema, and the spin–orbit shift"], "electron_barrier_eV": 4.06, "hole_barrier_eV": 1.23, "hse06_band_gap_eV": 5.3, "interface_energy_J_per_m2": 4.28, "interface_energy_with_no_reservoir_J_per_m2": 4.28, "values_are": "means over the cells", "cells_without_a_result": 0, "barrier_standard_error_eV": 0.14, "barrier_standard_error_is": "from the 0.14 eV by which such a contact's cells usually scatter", "chemical_potentials_against_the_elements_eV": {"C": 0.0, "Cu": 0.03, "Sb": 0.03}, "cells": [{"contact_face": "(101)", "contact_strains_percent": [-1.8, -5.7], "area_angstrom2": 53.8, "formula": "C144Cu32Sb20", "electron_barrier_eV": 4.06, "hole_barrier_eV": 1.23, "interface_energy_J_per_m2": 4.28, "k_mesh": [4, 4, 1], "largest_force_eV_per_angstrom": 0.239, "relaxation_settled": true, "thickest_mixed_layer_angstrom": 0.0, "contact_atoms": 52, "contact_atoms_over_3.6_angstrom_from_the_semiconductors": 40, "structure_from_the_learned_potential": {"lattice_angstrom": [[0.0, 7.121, 0.0], [-7.553, 0.0, 0.0], [1.875, 0.459, 31.495]], "species": ["Cu", "Cu", "Cu", "Cu", "Cu", "Cu", "Cu", "Cu", "Sb", "Sb", "Sb", "Sb", "C", "C", "C", "C", "C", "C", "C", "C", "C", "C", "C", "C", "C", "C", "C", "C", "C", "C", "C", "C", "C", "C", "C", "C", "C", "C", "C", "C", "C", "C", "C", "C", "C", "C", "C", "C", "C", "C", "C", "C", "C", "C", "C", "C", "C", "C", "C", "C", "C", "C", "C", "C", "C", "C", "C", "C", "C", "C", "C", "C", "C", "C", "C", "C", "C", "C", "C", "C", "C", "C", "C", "C", "C", "C", "C", "C", "C", "C", "C", "C", "C", "C", "C", "C", "C", "C", "C", "C", "C", "C", "C", "C", "C", "C", "C", "C", "C", "C", "C", "C", "C", "C", "C", "C", "C", "C", "C", "C", "C", "C", "C", "C", "C", "C", "C", "C", "C", "C", "C", "C", "C", "C", "C", "C", "C", "C", "C", "C", "C", "C", "C", "C", "C", "C", "C", "C", "C", "C", "C", "C", "C", "C", "C", "C", "Sb", "Sb", "Sb", "Sb", "Cu", "Cu", "Cu", "Cu", "Cu", "Cu", "Cu", "Cu", "Sb", "Sb", "Sb", "Sb", "Cu", "Cu", "Cu", "Cu", "Cu", "Cu", "Cu", "Cu", "Sb", "Sb", "Sb", "Sb", "Cu", "Cu", "Cu", "Cu", "Cu", "Cu", "Cu", "Cu", "Sb", "Sb", "Sb", "Sb"], "cartesian_positions_angstrom": [[-2.693, 3.868, -11.505], [-6.472, 3.899, -11.424], [-2.775, 1.347, -10.478], [-6.505, 1.404, -10.387], [-0.844, 5.327, -10.359], [-4.47, 5.479, -10.357], [-4.534, 2.987, -10.021], [-0.854, 2.854, -10.032], [-4.75, 0.526, -8.643], [-1.032, 0.345, -8.646], [-6.424, 3.882, -8.562], [-2.617, 4.171, -8.553], [-2.533, 2.626, -6.947], [-6.312, 5.396, -6.945], [-1.235, 1.817, -6.938], [-3.826, 1.82, -6.931], [-5.016, 6.194, -6.93], [-0.046, 6.192, -6.928], [-7.499, 2.618, -6.907], [-3.725, 5.404, -6.905], [-1.294, 5.36, -6.858], [-5.08, 2.646, -6.861], [-2.486, 6.237, -6.85], [-6.27, 1.789, -6.837], [-2.508, 0.046, -5.679], [-1.252, 0.913, -5.672], [-7.539, 3.577, -5.678], [-6.29, 0.847, -5.681], [-5.03, 7.109, -5.672], [-2.529, 3.539, -5.669], [-0.014, 7.124, -5.684], [-5.039, 3.596, -5.682], [-3.786, 0.894, -5.678], [-1.273, 4.414, -5.675], [-6.289, 4.474, -5.673], [-3.766, 4.451, -5.674], [-0.01, 6.223, -4.412], [-3.769, 5.346, -4.402], [-1.249, 1.789, -4.405], [-3.789, 1.782, -4.403], [-7.543, 2.677, -4.406], [-2.523, 2.661, -4.406], [-6.298, 5.346, -4.407], [-5.033, 6.225, -4.406], [-5.046, 2.676, -4.411], [-2.514, 6.238, -4.408], [-6.297, 1.769, -4.408], [-1.266, 5.333, -4.408], [0.0, 0.0, -3.147], [-1.259, 4.451, -3.147], [0.0, 3.561, -3.147], [-1.259, 0.89, -3.147], [-5.036, 0.0, -3.147], [-6.294, 4.451, -3.147], [-5.036, 3.561, -3.147], [-6.294, 0.89, -3.147], [-2.518, 0.0, -3.147], [-3.777, 4.451, -3.147], [-2.518, 3.561, -3.147], [-3.777, 0.89, -3.147], [-6.294, 1.78, -1.888], [0.0, 6.231, -1.888], [-6.294, 5.341, -1.888], [0.0, 2.67, -1.888], [-3.777, 1.78, -1.888], [-5.036, 6.231, -1.888], [-3.777, 5.341, -1.888], [-5.036, 2.67, -1.888], [-1.259, 1.78, -1.888], [-2.518, 6.231, -1.888], [-1.259, 5.341, -1.888], [-2.518, 2.67, -1.888], [-5.036, 3.561, -0.629], [-6.294, 0.89, -0.629], [-5.036, 0.0, -0.629], [-6.294, 4.451, -0.629], [-2.518, 3.561, -0.629], [-3.777, 0.89, -0.629], [-2.518, 0.0, -0.629], [-3.777, 4.451, -0.629], [0.0, 3.561, -0.629], [-1.259, 0.89, -0.629], [0.0, 0.0, -0.629], [-1.259, 4.451, -0.629], [-3.777, 5.341, 0.629], [-5.036, 2.67, 0.629], [-3.777, 1.78, 0.629], [-5.036, 6.231, 0.629], [-1.259, 5.341, 0.629], [-2.518, 2.67, 0.629], [-1.259, 1.78, 0.629], [-2.518, 6.231, 0.629], [-6.294, 5.341, 0.629], [-7.553, 2.67, 0.629], [-6.294, 1.78, 0.629], [-7.553, 6.231, 0.629], [-2.518, 0.0, 1.888], [-3.777, 4.451, 1.888], [-2.518, 3.561, 1.888], [-3.777, 0.89, 1.888], [0.0, 0.0, 1.888], [-1.259, 4.451, 1.888], [0.0, 3.561, 1.888], [-1.259, 0.89, 1.888], [-5.036, 0.0, 1.888], [-6.294, 4.451, 1.888], [-5.036, 3.561, 1.888], [-6.294, 0.89, 1.888], [-1.259, 1.78, 3.147], [-2.518, 6.231, 3.147], [-1.259, 5.341, 3.147], [-2.518, 2.67, 3.147], [-6.294, 1.78, 3.147], [-7.553, 6.231, 3.147], [-6.294, 5.341, 3.147], [-7.553, 2.67, 3.147], [-3.777, 1.78, 3.147], [-5.036, 6.231, 3.147], [-3.777, 5.341, 3.147], [-5.036, 2.67, 3.147], [-5.03, 0.01, 4.402], [-5.038, 3.56, 4.399], [-2.525, 3.567, 4.408], [-2.516, 7.114, 4.404], [-7.544, 3.566, 4.407], [-6.291, 4.46, 4.407], [-0.011, 0.009, 4.402], [-3.784, 4.451, 4.411], [-1.268, 0.901, 4.404], [-1.255, 4.441, 4.404], [-3.767, 0.89, 4.408], [-6.299, 0.888, 4.409], [-5.03, 6.249, 5.664], [-6.3, 1.769, 5.67], [-1.25, 5.322, 5.667], [-2.527, 2.689, 5.669], [-3.788, 5.346, 5.678], [-1.264, 1.821, 5.674], [-6.293, 5.392, 5.673], [-5.042, 2.638, 5.671], [-7.54, 2.672, 5.675], [-2.507, 6.186, 5.672], [-3.768, 1.784, 5.677], [-0.017, 6.238, 5.675], [-2.484, 7.115, 6.844], [-5.078, 3.584, 6.85], [-6.268, 4.453, 6.839], [-1.295, 0.88, 6.86], [-7.504, 3.626, 6.907], [-3.722, 0.835, 6.909], [-3.827, 4.412, 6.925], [-0.046, 0.046, 6.921], [-5.012, 0.042, 6.92], [-1.241, 4.422, 6.935], [-6.309, 0.84, 6.935], [-2.534, 3.612, 6.937], [-2.612, 2.064, 8.545], [-6.434, 2.352, 8.554], [-4.802, 5.691, 8.614], [-1.071, 5.904, 8.634], [-0.862, 3.419, 10.031], [-4.54, 3.226, 10.017], [-0.846, 0.935, 10.35], [-4.488, 0.739, 10.352], [-2.811, 4.892, 10.476], [-6.486, 4.818, 10.442], [-6.488, 2.349, 11.432], [-2.7, 2.38, 11.504], [-2.69, 6.924, 12.138], [-6.494, 6.917, 12.023], [-0.804, 3.952, 12.539], [-4.618, 3.948, 12.505], [-0.805, 1.362, 13.098], [-4.613, 1.343, 13.088], [-0.805, 6.1, 13.955], [-4.604, 6.088, 13.955], [-2.724, 2.723, 14.08], [-6.478, 2.733, 14.079], [-2.712, 0.301, 14.89], [-6.482, 0.315, 14.863], [-2.707, 4.855, 15.624], [-6.483, 4.871, 15.624], [-0.82, 1.847, 15.862], [-4.599, 1.834, 15.88], [-0.825, 6.402, 16.607], [-4.589, 6.386, 16.634], [-0.826, 3.978, 17.416], [-4.588, 3.972, 17.425], [-2.718, 0.613, 17.547], [-6.468, 0.607, 17.536], [-2.722, 5.357, 18.412], [-6.463, 5.348, 18.396], [-2.728, 2.755, 18.986], [-6.466, 2.755, 18.96], [-0.801, 6.904, 19.346], [-4.599, 6.915, 19.472]]}, "structure_relaxed_in_r2scan": {"lattice_angstrom": [[0.0, 7.121, 0.0], [-7.553, 0.0, 0.0], [1.867, 0.623, 31.581]], "species": ["Cu", "Cu", "Cu", "Cu", "Cu", "Cu", "Cu", "Cu", "Sb", "Sb", "Sb", "Sb", "C", "C", "C", "C", "C", "C", "C", "C", "C", "C", "C", "C", "C", "C", "C", "C", "C", "C", "C", "C", "C", "C", "C", "C", "C", "C", "C", "C", "C", "C", "C", "C", "C", "C", "C", "C", "C", "C", "C", "C", "C", "C", "C", "C", "C", "C", "C", "C", "C", "C", "C", "C", "C", "C", "C", "C", "C", "C", "C", "C", "C", "C", "C", "C", "C", "C", "C", "C", "C", "C", "C", "C", "C", "C", "C", "C", "C", "C", "C", "C", "C", "C", "C", "C", "C", "C", "C", "C", "C", "C", "C", "C", "C", "C", "C", "C", "C", "C", "C", "C", "C", "C", "C", "C", "C", "C", "C", "C", "C", "C", "C", "C", "C", "C", "C", "C", "C", "C", "C", "C", "C", "C", "C", "C", "C", "C", "C", "C", "C", "C", "C", "C", "C", "C", "C", "C", "C", "C", "C", "C", "C", "C", "C", "C", "Sb", "Sb", "Sb", "Sb", "Cu", "Cu", "Cu", "Cu", "Cu", "Cu", "Cu", "Cu", "Sb", "Sb", "Sb", "Sb", "Cu", "Cu", "Cu", "Cu", "Cu", "Cu", "Cu", "Cu", "Sb", "Sb", "Sb", "Sb", "Cu", "Cu", "Cu", "Cu", "Cu", "Cu", "Cu", "Cu", "Sb", "Sb", "Sb", "Sb"], "cartesian_positions_angstrom": [[-2.633, 3.7, -11.572], [-6.435, 3.721, -11.549], [-2.724, 1.243, -10.609], [-6.398, 1.293, -10.649], [-0.773, 5.121, -10.436], [-4.552, 5.234, -10.522], [-4.48, 2.877, -10.052], [-0.79, 2.695, -10.039], [-5.001, 0.636, -8.505], [-1.262, 0.276, -8.55], [-6.368, 3.876, -8.576], [-2.571, 4.158, -8.569], [-2.532, 2.627, -6.954], [-6.31, 5.382, -6.95], [-1.248, 1.808, -6.945], [-3.829, 1.84, -6.924], [-5.02, 6.188, -6.939], [-0.05, 6.168, -6.923], [-7.502, 2.596, -6.93], [-3.73, 5.402, -6.928], [-1.289, 5.334, -6.853], [-5.066, 2.686, -6.836], [-2.483, 6.243, -6.86], [-6.252, 1.769, -6.857], [-2.515, 0.036, -5.665], [-1.255, 0.906, -5.665], [-7.543, 3.55, -5.689], [-6.288, 0.856, -5.662], [-5.031, 7.105, -5.663], [-2.519, 3.545, -5.678], [-0.011, 7.122, -5.688], [-5.038, 3.602, -5.664], [-3.789, 0.895, -5.678], [-1.259, 4.417, -5.667], [-6.301, 4.464, -5.672], [-3.763, 4.458, -5.684], [-0.004, 6.232, -4.413], [-3.769, 5.342, -4.409], [-1.252, 1.789, -4.406], [-3.782, 1.784, -4.409], [-7.544, 2.67, -4.411], [-2.522, 2.667, -4.411], [-6.3, 5.348, -4.41], [-5.029, 6.224, -4.406], [-5.036, 2.679, -4.4], [-2.518, 6.239, -4.404], [-6.291, 1.777, -4.4], [-1.259, 5.338, -4.399], [0.0, 0.0, -3.147], [-1.259, 4.451, -3.147], [0.0, 3.561, -3.147], [-1.259, 0.89, -3.147], [-5.036, 0.0, -3.147], [-6.294, 4.451, -3.147], [-5.036, 3.561, -3.147], [-6.294, 0.89, -3.147], [-2.518, 0.0, -3.147], [-3.777, 4.451, -3.147], [-2.518, 3.561, -3.147], [-3.777, 0.89, -3.147], [-6.294, 1.78, -1.888], [0.0, 6.231, -1.888], [-6.294, 5.341, -1.888], [0.0, 2.67, -1.888], [-3.777, 1.78, -1.888], [-5.036, 6.231, -1.888], [-3.777, 5.341, -1.888], [-5.036, 2.67, -1.888], [-1.259, 1.78, -1.888], [-2.518, 6.231, -1.888], [-1.259, 5.341, -1.888], [-2.518, 2.67, -1.888], [-5.036, 3.561, -0.629], [-6.294, 0.89, -0.629], [-5.036, 0.0, -0.629], [-6.294, 4.451, -0.629], [-2.518, 3.561, -0.629], [-3.777, 0.89, -0.629], [-2.518, 0.0, -0.629], [-3.777, 4.451, -0.629], [0.0, 3.561, -0.629], [-1.259, 0.89, -0.629], [0.0, 0.0, -0.629], [-1.259, 4.451, -0.629], [-3.777, 5.341, 0.629], [-5.036, 2.67, 0.629], [-3.777, 1.78, 0.629], [-5.036, 6.231, 0.629], [-1.259, 5.341, 0.629], [-2.518, 2.67, 0.629], [-1.259, 1.78, 0.629], [-2.518, 6.231, 0.629], [-6.294, 5.341, 0.629], [-7.553, 2.67, 0.629], [-6.294, 1.78, 0.629], [-7.553, 6.231, 0.629], [-2.518, 0.0, 1.888], [-3.777, 4.451, 1.888], [-2.518, 3.561, 1.888], [-3.777, 0.89, 1.888], [0.0, 0.0, 1.888], [-1.259, 4.451, 1.888], [0.0, 3.561, 1.888], [-1.259, 0.89, 1.888], [-5.036, 0.0, 1.888], [-6.294, 4.451, 1.888], [-5.036, 3.561, 1.888], [-6.294, 0.89, 1.888], [-1.259, 1.78, 3.147], [-2.518, 6.231, 3.147], [-1.259, 5.341, 3.147], [-2.518, 2.67, 3.147], [-6.294, 1.78, 3.147], [-7.553, 6.231, 3.147], [-6.294, 5.341, 3.147], [-7.553, 2.67, 3.147], [-3.777, 1.78, 3.147], [-5.036, 6.231, 3.147], [-3.777, 5.341, 3.147], [-5.036, 2.67, 3.147], [-5.033, 0.008, 4.406], [-5.039, 3.552, 4.4], [-2.522, 3.566, 4.41], [-2.519, 7.114, 4.404], [-7.545, 3.565, 4.408], [-6.293, 4.456, 4.402], [-0.006, 0.004, 4.411], [-3.784, 4.445, 4.407], [-1.261, 0.896, 4.4], [-1.253, 4.444, 4.406], [-3.771, 0.885, 4.406], [-6.301, 0.886, 4.41], [-5.03, 6.246, 5.663], [-6.303, 1.765, 5.674], [-1.254, 5.324, 5.666], [-2.524, 2.687, 5.675], [-3.791, 5.333, 5.678], [-1.261, 1.816, 5.667], [-6.289, 5.377, 5.664], [-5.038, 2.627, 5.663], [-7.544, 2.681, 5.683], [-2.515, 6.192, 5.662], [-3.764, 1.768, 5.682], [-0.013, 6.231, 5.683], [-2.482, 7.105, 6.856], [-5.067, 3.544, 6.836], [-6.254, 4.456, 6.851], [-1.288, 0.894, 6.848], [-7.503, 3.632, 6.926], [-3.73, 0.824, 6.927], [-3.829, 4.388, 6.924], [-0.051, 0.059, 6.918], [-5.019, 0.038, 6.938], [-1.248, 4.42, 6.944], [-6.31, 0.844, 6.952], [-2.531, 3.602, 6.951], [-2.571, 2.069, 8.561], [-6.369, 2.352, 8.573], [-4.977, 5.6, 8.518], [-1.27, 5.957, 8.547], [-0.784, 3.472, 10.033], [-4.481, 3.302, 10.049], [-0.786, 1.046, 10.428], [-4.565, 0.928, 10.498], [-2.709, 4.92, 10.6], [-6.396, 4.876, 10.634], [-6.44, 2.435, 11.532], [-2.643, 2.465, 11.562], [-2.679, 7.01, 12.126], [-6.47, 7.0, 12.105], [-0.756, 4.07, 12.544], [-4.553, 4.042, 12.552], [-0.786, 1.454, 13.134], [-4.568, 1.43, 13.162], [-0.788, 6.187, 14.023], [-4.59, 6.167, 14.018], [-2.672, 2.815, 14.111], [-6.449, 2.809, 14.108], [-2.693, 0.378, 14.874], [-6.459, 0.376, 14.908], [-2.687, 4.916, 15.663], [-6.466, 4.905, 15.68], [-0.802, 1.877, 15.886], [-4.572, 1.873, 15.91], [-0.8, 6.413, 16.677], [-4.579, 6.404, 16.684], [-0.801, 3.973, 17.453], [-4.557, 3.972, 17.464], [-2.693, 0.614, 17.54], [-6.462, 0.605, 17.559], [-2.688, 5.354, 18.411], [-6.458, 5.333, 18.429], [-2.671, 2.735, 19.021], [-6.436, 2.726, 19.027], [-0.8, 6.9, 19.438], [-4.588, 6.903, 19.477]]}}], "run_times": ["structure search with the learned potential PET-MAD (196 atoms): 818 s on 16 vCPUs (Intel Xeon).", "r²SCAN relaxation in our DFT code (196 atoms): 899 s on 16 vCPUs (Intel Xeon).", "r²SCAN single point in our DFT code (196 atoms): 742 s on 16 vCPUs (AMD EPYC)."]}